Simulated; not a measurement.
{"formula": "SrCN2", "space_group": "R-3m", "property": "the gap and the moments in a hybrid functional", "method": {"name": "a hybrid functional, starting from the crystal as relaxed in r²SCAN", "program": "dft", "settings": {"hybrid": "r2SCANh"}, "run_in": "r²SCANh", "as_run": ["The DFT code calculated the crystal as relaxed in r²SCAN, with no atom moved, in r²SCANh, which has 10% exact exchange at every range, with the rest of exchange and correlation from r²SCAN."], "in_general": "Bands and any moments are made self-consistent in the hybrid from the ground state's magnetic order, with atoms held and without spin–orbit coupling. The less a crystal screens, the more exact exchange it needs. In our tests against 125 nonmagnetic solids' measured gaps, HSE06 was mostly nearer where PBE0 gave under 5 eV, which averaged 0.5 too wide. PBE0 was nearer above. Beyond 6.5 eV both fell short. The DFT code gives the levels and the moments, and our own scripts find the band edges among them."}, "notes": ["The DFT code calculated the crystal as relaxed in r²SCAN, with no atom moved, in r²SCANh, which has 10% exact exchange at every range, with the rest of exchange and correlation from r²SCAN."], "values": {"band_gap_by_r²SCANh_in_eV": 4.21}, "structure": {"cell": {"a": 3.973, "c": 15.095}, "sites": [["Sr", "3a", 0, 0, 0], ["C", "3b", 0, 0, 0.5], ["N", "6c", 0, 0, 0.4185]], "relaxed_in": "r²SCAN", "starting_structure": "a measured one from the Crystallography Open Database"}, "notes_on_the_results": {"notes": ["Band gap (r²SCANh): 4.21 eV, indirect, from the zone-boundary point k = (0, 0, 1.5) to Γ. The least direct gap is 5.19 eV, at a point near k = (0.02, 0, 0.67). r²SCAN's own gap is 3.55 eV, and its least direct gap is 4.50 eV. Here k is in the reciprocal axes of the conventional cell."]}, "run_times": {"this_calculation": ["r²SCANh single point with band energies (4 atoms, 108 k-points, bands at 3 k-points): 4 s on 16 vCPUs (AMD EPYC)."]}}